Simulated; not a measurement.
{"formula": "MnAu3", "space_group": "Pmmn", "property": "magnetic ground state among collinear orders", "method": {"name": "r²SCAN", "program": "dft", "known_error": "On metals of V to Ni other than oxides and halides in our tests, it told rightly whether a magnet has a net moment or is an antiferromagnet in 82 of 96, made strong magnets' net moments 14% too large on average, and gave moments to 13 of 22 that have no magnetic order. Its competing phases and elements may have used any of our builds. Put on one zero, their energies agreed within 0.13 meV per atom in nine of ten, but about one magnetic run in fifty ended in another state."}, "notes": ["The moments are spins alone, and a site's is that within a sphere whose radius is about 0.4 of its atom's shortest bond.", "A label such as Au1 counts that element's sites, in the structure's order.", "The values with spin–orbit coupling rest on a further run, with no atom moved and the spins started along c. All the others leave it out.", "Moments that are too large can reverse the polarisation's sign, as they do in iron.", "In our tests r²SCAN made most magnetic metals' net moments too large, a few by over half. A weak moment can be several times too large, and even a large one may not be real."], "caution": "Some of these results are doubtful; see the notes after them.", "values": {"magnetic_order": "ferromagnetic", "kind_of_order_is_decided_in_this_method": true, "net_moment_μB_per_formula_unit": 4.44, "magnetisation_T": 0.76, "site_moments_μB": {"Mn": 4.31, "Au1": 0.04, "Au2": 0.03}, "spin_polarisation_at_fermi_level_percent": -22, "with_spin_orbit": {"sizes_of_spin_moments_μB": {"Mn": 4.31}, "net_spin_moment_μB_per_formula_unit": 4.47}, "without_it_on_the_same_k_points": {"sizes_of_spin_moments_μB": {"Mn": 4.33}, "net_spin_moment_μB_per_formula_unit": 4.5}, "list_of_orders": [{"order": "parallel spins", "energy_meV_per_magnetic_atom": 0}, {"order": "spins opposed in 1/4 of the Mn–Mn pairs at 4.05 Å, half at 4.75 Å and none at 5.00 Å", "energy_meV_per_magnetic_atom": 4.5}, {"order": "spins opposed in half of the Mn–Mn pairs at 4.05 Å, none at 4.75 Å and none at 5.00 Å", "energy_meV_per_magnetic_atom": 9.0}, {"order": "spins opposed in half of the Mn–Mn pairs at 4.05 Å, none at 4.75 Å and all at 5.00 Å", "energy_meV_per_magnetic_atom": 16.7}, {"order": "spins opposed in all of the Mn–Mn pairs at 4.05 Å, none at 4.75 Å and none at 5.00 Å", "energy_meV_per_magnetic_atom": 51}]}, "structure": {"origin_choice": 2, "cell": {"a": 4.763, "b": 5.701, "c": 4.997}, "sites": [["Mn", "2a", 0.25, 0.25, 0.1601], ["Au", "2b", 0.25, 0.75, 0.1544], ["Au", "4e", 0.25, 0.0001, 0.6643]], "relaxed_in": "r²SCAN", "starting_structure": "a calculated one from the Open Quantum Materials Database"}, "ground_state": {"method": "r²SCAN", "program": "dft", "energy_above_hull_meV_per_atom": 9}, "notes_on_the_results": {"notes": ["By their coarse meshes of k-points, the list's energies can be several meV off.", "The polarisation is averaged over about 0.1 eV, and is negative since it favours the minority spin.", "This is the lowest state found from 11 collinear starts. The list's distances and energies, per Mn, are from rougher runs with fewer k-points, on the structure relaxed from parallel spins. With the two compared states relaxed and with the full k-points, the best other state of short period (spins opposed in half of the pairs at 4.05 Å, none at 4.75 Å and none at 5.00 Å) lies 14.8 meV per Mn higher. An order that turns over less often, as with two layers up and two down, or unevenly, as with one spin in four, lies closer to parallel spins, at +7.3 meV per Mn with the full k-points, but isn't counted as the best other state. The list leaves out further states, from +27 up.", "By our own fit to the orders' energies, the couplings compete. So a non-collinear order, which this search leaves out, may be lower."]}}